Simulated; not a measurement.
{"formula": "CaTi(PO4)2", "space_group": "C2/m", "property": "lattice thermal conductivity", "of": {"temperature_K": 300}, "method": {"name": "harmonic phonons by finite displacements in r²SCAN", "program": "Our DFT code for the forces and phonopy 4.13 for the interpolation, with our own scripts for the force constants and sums", "known_error": "In our tests of r²SCAN, 11 of 136 crystals with a measured structure had an imaginary mode, and in 7 crystals whose lowest mode was at 20i to 73i cm⁻¹, VASP's lay within 9 cm⁻¹ of it."}, "notes": ["Wavevectors q are in the reciprocal axes of the conventional cell.", "The remaining notes are on the crystal's structure and ground state.", "The gap in r²SCAN is typically 20 to 30% too narrow, by our tests."], "caution": "Some of these results are doubtful; see the notes after them.", "values": {"conductivity_W_per_m_K": null}, "structure": {"cell": {"a": 7.987, "b": 5.233, "c": 6.999, "beta": 91.61}, "sites": [["Ca", "2a", 0, 0, 0], ["Ti", "2c", 0, 0, 0.5], ["P", "4i", 0.3604, 0, 0.7278], ["O", "4i", 0.2309, 0, 0.5612], ["O", "4i", 0.2866, 0, 0.9223], ["O", "8j", 0.0287, 0.2578, 0.2961]], "relaxed_in": "r²SCAN", "starting_structure": "a calculated one, made by putting other elements into a structure from the Materials Project or the Crystallography Open Database and relaxing it with the learned potential PET-OMat"}, "ground_state": {"method": "r²SCAN", "program": "our DFT code", "energy_above_hull_meV_per_atom": 9, "magnetic_order": "none"}, "notes_on_the_results": {"notes": ["No conductivity was calculated, since the Boltzmann equation needs every phonon to be real.", "There are imaginary modes at 2 of the 6 wavevectors that were calculated. The lowest calculated mode is 64i cm⁻¹ at q = (0, 0, 1/2). It has 57% of its kinetic energy on O and 43% on Ca. Ca moves furthest. So the crystal would distort at 0 K, unless zero-point motion prevents it. Heat can make such a structure stable, which harmonic phonons can't show."]}, "run_times": {"this_property": ["Our DFT code, r²SCAN single point, 27 runs (12 atoms, 128 k-points): 14 to 25 s each on 4 vCPUs (AMD EPYC), summing to 9.3 min.", "Our DFT code, r²SCAN single point, 74 runs (24 atoms, 64 k-points): 10 to 18 s each on 16 vCPUs, summing to 16 min.", "Our DFT code, r²SCAN DFPT permittivity and Born charges with their ground state (12 atoms, 96 k-points, further k-points of its own for the field's response): 11 s on 16 vCPUs (AMD EPYC).", "phonopy, phonon spectrum and thermal properties from given force constants (12 atoms): 11 s on 4 vCPUs (Intel Xeon).", "phonopy, phonon density of states from given force constants (12 atoms): 5 s on 4 vCPUs (Intel Xeon).", "Together these used 4.9 vCPU-hours."]}}